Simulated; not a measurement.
{"formula": "Ag2CdSiSe4", "space_group": "I-42m", "property": "band gap under pressure", "method": {"name": "r²SCAN+rVV10, from cells of slightly less and more volume with the shape and atoms relaxed, at 0 K", "program": "dft", "known_error": "In our tests of r²SCAN on nine mostly stiff crystals without moments, the gap's dE/d ln V was on average 1.0 eV from the measured one and its dE/dP 7 meV per GPa, though a soft crystal's error per GPa can be many times that."}, "notes": ["The remaining notes are on the crystal's structure and ground state.", "Another structure of this formula, one from our own calculations in space group I-4, lies 12 meV per atom below the crystal.", "r²SCAN+rVV10 puts Cu's and Ag's filled d levels too high, so such a compound's gap is typically 0.6 to 1.1 eV too narrow, and can close."], "structure": {"cell": {"a": 5.805, "c": 12.01}, "sites": [["Ag", "4d", 0, 0.5, 0.25], ["Cd", "2a", 0, 0, 0], ["Si", "2b", 0, 0, 0.5], ["Se", "8i", 0.2217, 0.2217, 0.3846]], "relaxed_in": "r²SCAN+rVV10", "starting_structure": "a calculated one, made by putting other elements into a structure from the Materials Project or the Crystallography Open Database and relaxing it with the learned potential PET-OMat"}, "values": {"gap_slope_with_pressure_meV_per_GPa": 49.3, "gap_slope_with_log_volume_eV": -2.87, "least_direct_gap_slope_with_log_volume_eV": -2.42, "hydrostatic_bulk_modulus_GPa": 58.1}, "ground_state": {"method": "r²SCAN+rVV10", "program": "dft", "energy_above_hull_meV_per_atom": 30, "band_gap_eV": 0.78, "magnetic_order": "none"}, "notes_on_the_results": {"notes": ["With 2% less and more volume (steps of 0.02 in ln V), and the shape and atoms relaxed, the pressure changes by +1.22 and −1.10 GPa, which is a bulk modulus of 58.1 GPa. Each 1% of volume changes a by 0.34% and c by 0.32%.", "The r²SCAN+rVV10 gap changes by +59 meV when squeezed and by −56 meV when stretched, so dE/d ln V is −2.87 eV and dE/dP is 49.3 meV per GPa.", "The least direct gap changes by +50 meV when squeezed and by −47 meV when stretched, so its dE/d ln V is −2.42 eV and its dE/dP is 41.6 meV per GPa."]}, "run_times": {"this_property": ["r²SCAN+rVV10 relaxation in a fixed cell, 5 runs (8 atoms, 200 k-points): from 8 s (2 steps) to 15 s (3 steps) on 16 vCPUs (AMD EPYC), summing to 54 s.", "r²SCAN+rVV10 single point with band energies, 3 runs (8 atoms, 147 k-points, bands at 38 k-points): 19 to 22 s each on 4 vCPUs (AMD EPYC), summing to 62 s.", "Together these used 19 vCPU-minutes."]}}